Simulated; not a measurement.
{"formula": "ZnAs2O4", "space_group": "P2_1/c", "property": "large polarons", "method": {"name": "r²SCAN+rVV10, by Fröhlich's model and Feynman's solution of it, from the band masses, the Born charges and the vibrations at Γ, with the response to a field in r²SCAN", "program": "dft", "known_error": "In our tests on six simple semiconductors and halides, the electrons' coupling lay within 20% of the value that follows from measurements in five (listed by Devreese, arXiv:cond-mat/0004497) and was half of it in CuCl (whose measured phonon we took from memory), and holes, edges of d or f bands and compounds of Pb, Bi or Po weren't tested."}, "notes": ["Spin–orbit coupling is left out. Where an edge is made of the levels of As, other than s levels, it can change that carrier's mass severalfold, and the other values change with the mass.", "Masses are in electron masses, at the polar phonons' energy from each band edge, and α is the Fröhlich coupling. The model leaves out short-range forces, which can trap a carrier whatever its α.", "Here k is in the reciprocal vectors of the cell that is given.", "The remaining notes are on the crystal's structure and ground state.", "The gap in r²SCAN+rVV10 is typically 20 to 30% too narrow, by our tests."], "structure": {"cell": {"a": 4.531, "b": 4.989, "c": 17.469, "beta": 91.07}, "sites": [["Zn", "4e", 0.2452, 0.0122, 0.2487], ["As", "4e", 0.0094, 0.7267, 0.0906], ["As", "4e", 0.4926, 0.7175, 0.9068], ["O", "4e", 0.0093, 0.2346, 0.8091], ["O", "4e", 0.1097, 0.6204, 0.9117], ["O", "4e", 0.3915, 0.6295, 0.0836], ["O", "4e", 0.496, 0.2372, 0.6936]], "relaxed_in": "r²SCAN+rVV10", "starting_structure": "a measured one from the Crystallography Open Database"}, "values": {"electron_frohlich_coupling": 2.39, "electron_polaron_binding_meV": 138, "electron_polaron_mass_m_e": 1.8, "hole_frohlich_coupling": null, "hole_polaron_binding_meV": null, "hole_polaron_mass_m_e": null, "mean_longitudinal_polar_phonon_meV": 56}, "ground_state": {"method": "r²SCAN+rVV10", "program": "dft", "energy_above_hull_meV_per_atom": 0, "magnetic_order": "none"}, "notes_on_the_results": {"notes": ["ε∞ is 3.83 and ε₀ is 7.88, and 1/ε∞ − 1/ε₀, as a mean over directions, is 0.133. The longitudinal polar modes that screen most lie between 19 and 98 meV. One mean stands for them only roughly.", "Electrons, at a point near k = (0.37, 0.45, −0.12): the conductivity mass is 1.0, and α uses ⟨√m⟩² = 1.2. Summed over the polar modes, α is 2.39, and with a mean phonon of 56 meV the length √(ħ/2mω) is 7.7 Å. The polaron is bound by 138 meV, and its mass is 1.8. With the band's anisotropy, the coupling adds to the polaron's mass, to first order, as α = 3.00 would in a round band. By direction and band, the masses run from about 0.50 to 3.9 or more, so one mass stands for them only roughly.", "Holes, at Γ: the conductivity mass is 4.4, and α uses ⟨√m⟩² = 5.4. Summed over the polar modes, α is 5.20, and with a mean phonon of 55 meV the length √(ħ/2mω) is 3.6 Å. The polaron is bound by 311 meV, and its mass is 31. With the band's anisotropy, the coupling adds to the polaron's mass, to first order, as α = 6.96 would in a round band. By direction and band, the masses run from about 2.1 to 30 or more, so one mass stands for them only roughly. The polaron's mass is unsure, since at so strong a coupling it rises steeply with any error in α, and the carrier may trap itself. The conductivity mass and the polaron's mass are unsure, since they depend on how the band is interpolated and averaged between the calculated directions. None of these numbers for the holes counts as a value, since in some directions their band turns back short of the energy at which its mass is fitted, so that the fitted masses jump from one direction to the next.", "Each band within 0.12 eV of an edge is calculated out to 0.4 Å⁻¹ from it, and interpolated smoothly between the calculated directions. The conductivity mass is from the carriers' mean squared speed in those bands, by Boltzmann's weights. Their kT is set to two fifths of the phonons' energy, so that a parabolic band's current would be carried at that energy.", "For the coupling and the range of masses, a band is taken as a parabola in each direction, which understates α and the polaron's mass where it flattens further out. Where it doesn't reach the phonons' energy, the parabola is fitted where it comes nearest to that, and is rough. In the coupling, a split-off band counts by its Boltzmann factor at 300 K, or is left out if it's over 0.04 eV away and flat in some direction. A polaron's mass is the conductivity mass times the factor that Feynman's whole solution gives for the ellipsoid that best fits its band.", "The remaining notes are on the crystal's structure and ground state.", "An estimate puts this formula's other structure higher. It rests on a stored DFT result in the DFT code's r²SCAN+D4, shifted by a fit to the scale of the DFT code's r²SCAN+rVV10. Only the shift depends on a structure that a learned potential relaxed."]}, "run_times": {"this_property": ["r²SCAN+rVV10 finite-difference Γ-point phonons with their ground state (28 atoms, 24 k-points): 4.0 min on 16 vCPUs (AMD EPYC).", "r²SCAN DFPT permittivity and Born charges with their ground state (28 atoms, 24 k-points, further k-points of its own for the field's response): 60 s on 4 vCPUs (AMD EPYC).", "r²SCAN+rVV10 single point with band energies, 2 runs (28 atoms, 24 k-points): 29 s (bands at 105 k-points) and 43 s (bands at 393 k-points) on 16 vCPUs (AMD EPYC).", "r²SCAN+rVV10 single point with band energies (28 atoms, 24 k-points, bands at 1 k-point): 17 s on 4 vCPUs (AMD EPYC).", "Together these used 88 vCPU-minutes."]}}